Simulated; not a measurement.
{"formula": "BaAlBO4", "space_group": "Cm", "property": "orbital make-up of the electronic states", "method": {"name": "r²SCAN, with Löwdin's projections of the states", "program": "our DFT code", "known_error": "In our tests on 61 crystals, our DFT code and VASP agreed within 0.05 eV on a centre and 1 point on a share nine times in ten, but another choice of orbitals often changes a share by 10 to 60% of itself, and typically moves a centre by 0.1 eV, or by 0.3 for an early metal's d and 0.7 for a metal's p."}, "notes": ["Our DFT code projects the states on free atoms' orbitals, made orthogonal by Löwdin's method, and our own script averages over energy, so counts and shares are approximate.", "A shell's centre is the mean energy of the middle 80% of its filled states, over all its element's atoms, and its marks are the means around their 10% and 90% points. Its count includes its share of the bonds, so a formally empty shell has one too.", "What a shell has below the lowest energy that is counted, as in the 2s bands of N, O and F, is left out, so its count can be short.", "Energies are from the valence-band top, and states are counted down to −12 eV, or −17 for Ba 5p. A shell may have gaps between its marks, so its centre is a mean and needn't be a level. Weight in a distant band can pull a mark far out, and the centre too.", "The shares of the highest filled and the lowest empty state are means over any states that are degenerate with them. Those within 0.3 eV can differ, since a flatter band nearby can outweigh that state.", "The empty d shell of Ba is projected on for the shares, and not for the counts.", "The d shell of Ba is wide enough to take in part of the neighbours' states, so its weight in the filled states can be too high.", "These states are calculated without spin–orbit coupling, which would split Ba 5p.", "The remaining notes are on the crystal's structure and ground state.", "The gap in r²SCAN is typically 20 to 30% too narrow, by our tests."], "caution": "Some of these results are doubtful; see the notes after them.", "values": {"filled_shells": {"Ba 5p": {"electrons_per_atom": 5.9, "centre_eV": -10.6, "lower_mark_eV": -10.8, "upper_mark_eV": -9.4}, "Al 3p": {"electrons_per_atom": 0.8, "centre_eV": -3.87, "lower_mark_eV": -7.6, "upper_mark_eV": -1.3}, "B 2p": {"electrons_per_atom": 1.0, "centre_eV": -5.18, "lower_mark_eV": -6.7, "upper_mark_eV": -4.0}, "O 2p": {"electrons_per_atom": 5.2, "centre_eV": -2.52, "lower_mark_eV": -6.3, "upper_mark_eV": -0.5}}, "shares_within_0.3_eV_of_the_valence_band_top_percent": {"O 2p": 97, "Ba 5d": 1, "the rest": 2}, "shares_within_0.3_eV_of_the_conduction_band_bottom_percent": {"Ba 5d": 4, "O 2p": 4, "Al 3p": 1, "the rest": 91}, "shares_of_the_highest_filled_state_percent": {"O 2p": 98, "Ba 5d": 1, "the rest": 1}, "shares_of_the_lowest_empty_state_percent": {"Ba 5d": 3, "O 2p": 1, "the rest": 96}}, "structure": {"cell": {"a": 8.806, "b": 5.204, "c": 5.036, "beta": 124.73}, "sites": [["Ba", "2a", 0, 0, 0], ["Al", "2a", 0.4825, 0, 0.4853], ["B", "2a", 0.7306, 0, 0.2335], ["O", "2a", 0.5665, 0, 0.2445], ["O", "2a", 0.6664, 0, 0.8917], ["O", "4b", 0.3439, 0.2695, 0.3984]], "relaxed_in": "r²SCAN", "starting_structure": "a calculated one, made by putting other elements into a structure from the Materials Project or the Crystallography Open Database and relaxing it with the learned potential PET-OMat"}, "ground_state": {"method": "r²SCAN", "program": "our DFT code", "energy_above_hull_meV_per_atom": 26, "magnetic_order": "none"}, "notes_on_the_results": {"notes": ["The highest energy at which Ba 5p holds most of the states is −10.31 eV, and the next band begins 1.95 eV above that.", "The rest of the states lies in shells that aren't named, such as most elements' outer s, or in no orbital, as between the atoms. At the conduction-band bottom it is so large that the named shells are a poor description. Most metals' empty p shells aren't projected on, so their neighbours' counts and shares take in part of that weight."]}, "run_times": {"this_property": ["Our DFT code, r²SCAN single point with density of states, 2 runs (7 atoms, 6×6×6 k-mesh, 2,366-point k-mesh for the density of states): 17 to 20 s each on 16 vCPUs (AMD EPYC).", "Of these, the runs added for the analysis of the shells (methods run: r²SCAN) used 5.3 vCPU-minutes.", "Of these, the runs added for the analysis of the band edges (methods run: r²SCAN) used 4.5 vCPU-minutes.", "A calculation may also rest on runs that weren't added for it."]}}